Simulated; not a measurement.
{"material": "amorphous Y₀.₇Tb₀.₃O₁.₀₉N₀.₂₇ on 4H-SiC", "family": "amorphous insulators on GaN and silicon carbide", "design": {"channel": "4H-SiC", "host": "Y", "guest": "Tb", "share": 0.3, "nitrogen": 0.2}, "what": "one periodic stack of amorphous Y₀.₇Tb₀.₃O₁.₀₉N₀.₂₇ and 4H-SiC(0001), with two interfaces", "formula": "Tb12Y28C120H24N14O51Si120", "method": "Quenched from the melt with the learned potential PET-MAD, and partly relaxed in r²SCAN (our DFT code) with the channel's inner planes held. The barriers use this stack's line-up, HSE06 edges for the channel, and dielectric-dependent PBE0 edges for the vibrating glass. The channel is two mirrored halves, whose backs are capped with hydrogen and face each other across a gap.", "check_against_measurements": {"summary": "Barriers for holes were compared with 18 photoemission values from three groups, mostly of simple oxides on GaN. A change of insulator within one group's values was 0.63 eV off, against 1.03 eV for predicting no change, but among the metal oxides alone it was hardly better than predicting no change. Barriers for electrons failed the same check (1.6 eV off, no better than no change), and oxynitrides, the interface's own dipole and the other properties are unchecked.", "properties": {"barrier for holes": {"bar": "missed, with an error in a change of 0.63 eV, where 0.5 was allowed and predicting no change gives 1.03", "least_change_taken_as_resolved": "0.65 eV"}}, "failed": {"barrier for electrons": "an error in a change of 1.63 eV, against a bar of 0.50 and 1.60 for predicting no change"}}, "known_limit": "Against 12 measured cases on GaN and SiC, ten of this method's conduction edges were within about 0.8 eV, as often high as low. MgO's was about 3 eV too low, and that of an oxide of Al and Ti 1.5 eV too high. So a change in the barrier for electrons between insulators was no better than predicting none. Where our DFT code holds a lanthanide's 4f shell in the core, it uses pslibrary's PAW files with an added f projector. That projector was set by agreement with VASP, so a repeat in VASP isn't wholly independent.", "caveats": ["The learned potential treated Tb as Y. DFT has Tb with its 4f shell in the core, so the edges leave out any 4f levels.", "By our own rule, a cell is partly crystallised if its cations' strongest Bragg peak is over half a perfect crystal's. Glassy ones have 0.15 to 0.4 of it, and some lie between.", "The hybrid's gaps of these glasses can miss those of real films by about 2 eV either way. Silica's is 9.9 eV against a measured 8.9 (Afanas'ev and Stesmans, 2000), and MgO's barriers on GaN are 2.3 eV for holes and 0.1 for electrons, against a measured 1.2 and 2.8 (Supardan and colleagues, 2019)."], "quench_ps": 13.8, "partly_crystallised": false, "strongest_bragg_peak_of_the_cations": 0.362, "barriers_ev": {"electrons": 0.211, "holes": 0.494}, "r2scan_gap_at_one_k_point_ev": 1.536, "largest_force_left_ev_angstrom": 0.128, "structure_from_learned_potential": {"lattice_angstrom": [[9.228, 5.328, 0.0], [-9.228, 5.328, 0.0], [0.0, 0.0, 47.128]], "sites_fractional": [["Si", 0.991, 0.4969, 0.5816], ["Si", 0.1726, 0.8404, 0.5849], ["Si", 0.0047, 0.0109, 0.5821], ["Si", 0.1702, 0.3389, 0.582], ["Si", 0.3403, 0.67, 0.5828], ["Si", 0.3389, 0.1716, 0.5834], ["Si", 0.5142, 0.5076, 0.5809], ["Si", 0.6721, 0.8388, 0.5823], ["Si", 0.5007, 0.9985, 0.5824], ["Si", 0.6656, 0.3346, 0.5781], ["Si", 0.8403, 0.6806, 0.5806], ["Si", 0.833, 0.1683, 0.5821], ["C", 0.1669, 0.6666, 0.5706], ["C", 0.3363, 0.0029, 0.569], ["C", 0.1721, 0.1735, 0.5686], ["C", 0.3404, 0.5039, 0.5692], ["C", 0.5028, 0.8347, 0.5681], ["C", 0.5013, 0.3363, 0.5671], ["C", 0.673, 0.6746, 0.5672], ["C", 0.8361, 0.0045, 0.568], ["C", 0.6669, 0.1673, 0.5682], ["C", 0.8325, 0.5063, 0.5676], ["C", 0.0082, 0.8431, 0.5687], ["C", 0.001, 0.336, 0.5685], ["Si", 0.1669, 0.667, 0.5293], ["Si", 0.3332, 0.0001, 0.5289], ["Si", 0.1676, 0.1677, 0.5286], ["Si", 0.3345, 0.5007, 0.5286], ["Si", 0.5001, 0.8333, 0.5284], ["Si", 0.4997, 0.3333, 0.5276], ["Si", 0.6677, 0.6683, 0.5278], ["Si", 0.8337, 0.0006, 0.5283], ["Si", 0.6662, 0.1662, 0.528], ["Si", 0.833, 0.501, 0.5276], ["Si", 0.0021, 0.8356, 0.5286], ["Si", 0.0004, 0.3335, 0.5284], ["C", 0.1667, 0.5, 0.5148], ["C", 0.3333, 0.8333, 0.5148], ["C", 0.1667, 1.0, 0.5148], ["C", 0.3333, 0.3333, 0.5148], ["C", 0.5, 0.6667, 0.5148], ["C", 0.5, 0.1667, 0.5148], ["C", 0.6667, 0.5, 0.5148], ["C", 0.8333, 0.8333, 0.5148], ["C", 0.6667, 1.0, 0.5148], ["C", 0.8333, 0.3333, 0.5148], ["C", 0.0, 0.6667, 0.5148], ["C", 0.0, 0.1667, 0.5148], ["Si", 0.1667, 0.5, 0.4746], ["Si", 0.3333, 0.8333, 0.4746], ["Si", 0.1667, 1.0, 0.4746], ["Si", 0.3333, 0.3333, 0.4746], ["Si", 0.5, 0.6667, 0.4746], ["Si", 0.5, 0.1667, 0.4746], ["Si", 0.6667, 0.5, 0.4746], ["Si", 0.8333, 0.8333, 0.4746], ["Si", 0.6667, 1.0, 0.4746], ["Si", 0.8333, 0.3333, 0.4746], ["Si", 0.0, 0.6667, 0.4746], ["Si", 0.0, 0.1667, 0.4746], ["C", 0.1667, 0.6667, 0.4612], ["C", 0.3333, 0.0, 0.4612], ["C", 0.1667, 0.1667, 0.4612], ["C", 0.3333, 0.5, 0.4612], ["C", 0.5, 0.8333, 0.4612], ["C", 0.5, 0.3333, 0.4612], ["C", 0.6667, 0.6667, 0.4612], ["C", 0.8333, 0.0, 0.4612], ["C", 0.6667, 0.1667, 0.4612], ["C", 0.8333, 0.5, 0.4612], ["C", 0.0, 0.8333, 0.4612], ["C", 0.0, 0.3333, 0.4612], ["Si", 0.1667, 0.6667, 0.4212], ["Si", 0.3333, 0.0, 0.4212], ["Si", 0.1667, 0.1667, 0.4212], ["Si", 0.3333, 0.5, 0.4212], ["Si", 0.5, 0.8333, 0.4212], ["Si", 0.5, 0.3333, 0.4212], ["Si", 0.6667, 0.6667, 0.4212], ["Si", 0.8333, 0.0, 0.4212], ["Si", 0.6667, 0.1667, 0.4212], ["Si", 0.8333, 0.5, 0.4212], ["Si", 0.0, 0.8333, 0.4212], ["Si", 0.0, 0.3333, 0.4212], ["C", 1.0, 0.5, 0.408], ["C", 0.1667, 0.8333, 0.408], ["C", 0.0, 0.0, 0.408], ["C", 0.1667, 0.3333, 0.408], ["C", 0.3333, 0.6667, 0.408], ["C", 0.3333, 0.1667, 0.408], ["C", 0.5, 0.5, 0.408], ["C", 0.6667, 0.8333, 0.408], ["C", 0.5, 1.0, 0.408], ["C", 0.6667, 0.3333, 0.408], ["C", 0.8333, 0.6667, 0.408], ["C", 0.8333, 0.1667, 0.408], ["Si", 1.0, 0.5, 0.3678], ["Si", 0.1667, 0.8333, 0.3678], ["Si", 0.0, 0.0, 0.3678], ["Si", 0.1667, 0.3333, 0.3678], ["Si", 0.3333, 0.6667, 0.3678], ["Si", 0.3333, 0.1667, 0.3678], ["Si", 0.5, 0.5, 0.3678], ["Si", 0.6667, 0.8333, 0.3678], ["Si", 0.5, 1.0, 0.3678], ["Si", 0.6667, 0.3333, 0.3678], ["Si", 0.8333, 0.6667, 0.3678], ["Si", 0.8333, 0.1667, 0.3678], ["C", 0.1667, 0.6667, 0.3544], ["C", 0.3333, 0.0, 0.3544], ["C", 0.1667, 0.1667, 0.3544], ["C", 0.3333, 0.5, 0.3544], ["C", 0.5, 0.8333, 0.3544], ["C", 0.5, 0.3333, 0.3544], ["C", 0.6667, 0.6667, 0.3544], ["C", 0.8333, 0.0, 0.3544], ["C", 0.6667, 0.1667, 0.3544], ["C", 0.8333, 0.5, 0.3544], ["C", 0.0, 0.8333, 0.3544], ["C", 0.0, 0.3333, 0.3544], ["H", 0.1667, 0.6667, 0.3317], ["H", 0.3333, 0.0, 0.3317], ["H", 0.1667, 0.1667, 0.3317], ["H", 0.3333, 0.5, 0.3317], ["H", 0.5, 0.8333, 0.3317], ["H", 0.5, 0.3333, 0.3317], ["H", 0.6667, 0.6667, 0.3317], ["H", 0.8333, 0.0, 0.3317], ["H", 0.6667, 0.1667, 0.3317], ["H", 0.8333, 0.5, 0.3317], ["H", 0.0, 0.8333, 0.3317], ["H", 0.0, 0.3333, 0.3317], ["Si", 0.001, 0.497, 0.999], ["Si", 0.1639, 0.8361, 0.9968], ["Si", 0.992, 0.9979, 0.9972], ["Si", 0.1718, 0.3364, 0.0009], ["Si", 0.3304, 0.664, 0.0077], ["Si", 0.3328, 0.1714, 0.9979], ["Si", 0.502, 0.5242, 0.9987], ["Si", 0.6681, 0.8345, 0.0061], ["Si", 0.4934, 0.9971, 0.998], ["Si", 0.662, 0.3362, 0.9973], ["Si", 0.8373, 0.6647, 0.9994], ["Si", 0.8309, 0.1702, 0.9991], ["C", 0.1648, 0.6695, 0.0125], ["C", 0.3304, 0.0017, 0.0119], ["C", 0.1636, 0.165, 0.0124], ["C", 0.3325, 0.5007, 0.0161], ["C", 0.4986, 0.8327, 0.014], ["C", 0.4986, 0.3443, 0.0109], ["C", 0.674, 0.6712, 0.0143], ["C", 0.831, 0.0048, 0.0135], ["C", 0.6619, 0.1672, 0.0119], ["C", 0.8337, 0.4973, 0.0125], ["C", 0.9994, 0.8342, 0.0124], ["C", 0.0009, 0.3327, 0.0131], ["Si", 0.1655, 0.6673, 0.0538], ["Si", 0.3324, 0.001, 0.0524], ["Si", 0.1661, 0.1655, 0.0526], ["Si", 0.3331, 0.4989, 0.0551], ["Si", 0.5003, 0.8342, 0.0548], ["Si", 0.4997, 0.3354, 0.0521], ["Si", 0.6684, 0.6666, 0.0543], ["Si", 0.8338, 0.0014, 0.0539], ["Si", 0.6655, 0.1674, 0.0524], ["Si", 0.8331, 0.4988, 0.0528], ["Si", 0.0008, 0.8341, 0.0526], ["Si", 0.9995, 0.3329, 0.0532], ["C", 0.1667, 0.5, 0.0667], ["C", 0.3333, 0.8333, 0.0667], ["C", 0.1667, 1.0, 0.0667], ["C", 0.3333, 0.3333, 0.0667], ["C", 0.5, 0.6667, 0.0667], ["C", 0.5, 0.1667, 0.0667], ["C", 0.6667, 0.5, 0.0667], ["C", 0.8333, 0.8333, 0.0667], ["C", 0.6667, 1.0, 0.0667], ["C", 0.8333, 0.3333, 0.0667], ["C", 0.0, 0.6667, 0.0667], ["C", 0.0, 0.1667, 0.0667], ["Si", 0.1667, 0.5, 0.1069], ["Si", 0.3333, 0.8333, 0.1069], ["Si", 0.1667, 1.0, 0.1069], ["Si", 0.3333, 0.3333, 0.1069], ["Si", 0.5, 0.6667, 0.1069], ["Si", 0.5, 0.1667, 0.1069], ["Si", 0.6667, 0.5, 0.1069], ["Si", 0.8333, 0.8333, 0.1069], ["Si", 0.6667, 1.0, 0.1069], ["Si", 0.8333, 0.3333, 0.1069], ["Si", 0.0, 0.6667, 0.1069], ["Si", 0.0, 0.1667, 0.1069], ["C", 0.1667, 0.6667, 0.1202], ["C", 0.3333, 0.0, 0.1202], ["C", 0.1667, 0.1667, 0.1202], ["C", 0.3333, 0.5, 0.1202], ["C", 0.5, 0.8333, 0.1202], ["C", 0.5, 0.3333, 0.1202], ["C", 0.6667, 0.6667, 0.1202], ["C", 0.8333, 0.0, 0.1202], ["C", 0.6667, 0.1667, 0.1202], ["C", 0.8333, 0.5, 0.1202], ["C", 0.0, 0.8333, 0.1202], ["C", 0.0, 0.3333, 0.1202], ["Si", 0.1667, 0.6667, 0.1603], ["Si", 0.3333, 0.0, 0.1603], ["Si", 0.1667, 0.1667, 0.1603], ["Si", 0.3333, 0.5, 0.1603], ["Si", 0.5, 0.8333, 0.1603], ["Si", 0.5, 0.3333, 0.1603], ["Si", 0.6667, 0.6667, 0.1603], ["Si", 0.8333, 0.0, 0.1603], ["Si", 0.6667, 0.1667, 0.1603], ["Si", 0.8333, 0.5, 0.1603], ["Si", 0.0, 0.8333, 0.1603], ["Si", 0.0, 0.3333, 0.1603], ["C", 1.0, 0.5, 0.1735], ["C", 0.1667, 0.8333, 0.1735], ["C", 0.0, 0.0, 0.1735], ["C", 0.1667, 0.3333, 0.1735], ["C", 0.3333, 0.6667, 0.1735], ["C", 0.3333, 0.1667, 0.1735], ["C", 0.5, 0.5, 0.1735], ["C", 0.6667, 0.8333, 0.1735], ["C", 0.5, 1.0, 0.1735], ["C", 0.6667, 0.3333, 0.1735], ["C", 0.8333, 0.6667, 0.1735], ["C", 0.8333, 0.1667, 0.1735], ["Si", 1.0, 0.5, 0.2137], ["Si", 0.1667, 0.8333, 0.2137], ["Si", 0.0, 0.0, 0.2137], ["Si", 0.1667, 0.3333, 0.2137], ["Si", 0.3333, 0.6667, 0.2137], ["Si", 0.3333, 0.1667, 0.2137], ["Si", 0.5, 0.5, 0.2137], ["Si", 0.6667, 0.8333, 0.2137], ["Si", 0.5, 1.0, 0.2137], ["Si", 0.6667, 0.3333, 0.2137], ["Si", 0.8333, 0.6667, 0.2137], ["Si", 0.8333, 0.1667, 0.2137], ["C", 0.1667, 0.6667, 0.2271], ["C", 0.3333, 0.0, 0.2271], ["C", 0.1667, 0.1667, 0.2271], ["C", 0.3333, 0.5, 0.2271], ["C", 0.5, 0.8333, 0.2271], ["C", 0.5, 0.3333, 0.2271], ["C", 0.6667, 0.6667, 0.2271], ["C", 0.8333, 0.0, 0.2271], ["C", 0.6667, 0.1667, 0.2271], ["C", 0.8333, 0.5, 0.2271], ["C", 0.0, 0.8333, 0.2271], ["C", 0.0, 0.3333, 0.2271], ["H", 0.1667, 0.6667, 0.2498], ["H", 0.3333, 0.0, 0.2498], ["H", 0.1667, 0.1667, 0.2498], ["H", 0.3333, 0.5, 0.2498], ["H", 0.5, 0.8333, 0.2498], ["H", 0.5, 0.3333, 0.2498], ["H", 0.6667, 0.6667, 0.2498], ["H", 0.8333, 0.0, 0.2498], ["H", 0.6667, 0.1667, 0.2498], ["H", 0.8333, 0.5, 0.2498], ["H", 0.0, 0.8333, 0.2498], ["H", 0.0, 0.3333, 0.2498], ["Tb", 0.4357, 0.1212, 0.7454], ["Y", 0.1456, 0.6347, 0.6388], ["O", 0.2643, 0.5331, 0.7889], ["N", 0.1782, 0.8427, 0.6215], ["O", 0.0469, 0.7791, 0.7913], ["Tb", 0.3435, 0.3772, 0.7707], ["O", 0.6295, 0.133, 0.8936], ["O", 0.1482, 0.8222, 0.962], ["O", 0.7427, 0.5328, 0.7938], ["Y", 0.3675, 0.3653, 0.6416], ["O", 0.5981, 0.7609, 0.8496], ["O", 0.0367, 0.5872, 0.7295], ["N", 0.7136, 0.6167, 0.728], ["Y", 0.132, 0.0164, 0.9352], ["Y", 0.7441, 0.4937, 0.6376], ["O", 0.8485, 0.6933, 0.6152], ["O", 0.9154, 0.647, 0.6706], ["O", 0.8166, 0.6739, 0.8531], ["O", 0.7494, 0.3362, 0.8362], ["Y", 0.0517, 0.3509, 0.808], ["N", 0.9804, 0.4406, 0.9045], ["O", 0.2194, 0.3327, 0.6783], ["N", 0.3568, 0.187, 0.619], ["Y", 0.141, 0.0176, 0.8015], ["O", 0.1257, 0.0374, 0.8463], ["O", 0.8363, 0.1804, 0.9642], ["O", 0.018, 0.4978, 0.9647], ["O", 0.9555, 0.4834, 0.616], ["Y", 0.7425, 0.3234, 0.7807], ["Tb", 0.9159, 0.8916, 0.8682], ["Y", 0.4982, 0.4949, 0.7055], ["Y", 0.7571, 0.7694, 0.937], ["O", 0.451, 0.308, 0.8595], ["Y", 0.0348, 0.309, 0.937], ["O", 0.9818, 0.9345, 0.736], ["Y", 0.9136, 0.5844, 0.8265], ["O", 0.3546, 0.54, 0.7332], ["O", 0.1712, 0.3463, 0.6171], ["Tb", 0.831, 0.7289, 0.771], ["N", 0.8248, 0.1713, 0.7926], ["Tb", 0.2274, 0.2624, 0.8658], ["N", 0.6775, 0.2665, 0.7328], ["Tb", 0.4076, 0.388, 0.9377], ["O", 0.1357, 0.216, 0.7854], ["O", 0.3508, 0.7358, 0.901], ["Tb", 0.3959, 0.6933, 0.8234], ["O", 0.9358, 0.0129, 0.6747], ["Tb", 0.9803, 0.6319, 0.9329], ["N", 0.2044, 0.9838, 0.6807], ["Y", 0.7924, 0.8296, 0.7041], ["Y", 0.1522, 0.6677, 0.7721], ["O", 0.8284, 0.1701, 0.6161], ["N", 0.3322, 0.8634, 0.7441], ["O", 0.018, 0.2362, 0.7261], ["N", 0.9583, 0.984, 0.9623], ["Tb", 0.6438, 0.1471, 0.9399], ["Y", 0.5326, 0.8254, 0.6486], ["Y", 0.1834, 0.7984, 0.7061], ["Y", 0.5092, 0.1752, 0.8354], ["O", 0.5023, 0.9848, 0.6165], ["O", 0.8896, 0.9274, 0.7962], ["Tb", 0.8149, 0.4937, 0.7101], ["Y", 0.9848, 0.2013, 0.6459], ["O", 0.5818, 0.559, 0.9101], ["O", 0.0554, 0.3225, 0.8532], ["Y", 0.1338, 0.4475, 0.7062], ["O", 0.3496, 0.2654, 0.7313], ["O", 0.7145, 0.9538, 0.7291], ["O", 0.2063, 0.3668, 0.9672], ["Y", 0.5692, 0.9078, 0.8806], ["O", 0.3466, 0.507, 0.8538], ["N", 0.4144, 0.18, 0.7906], ["O", 0.652, 0.3295, 0.9628], ["N", 0.1961, 0.2518, 0.9124], ["O", 0.9224, 0.3347, 0.679], ["O", 0.3307, 0.176, 0.9631], ["Y", 0.3843, 0.0405, 0.6478], ["O", 0.5456, 0.512, 0.6151], ["Y", 0.0123, 0.8737, 0.6463], ["O", 0.5046, 0.9566, 0.8367], ["Y", 0.1386, 0.1239, 0.7055], ["O", 0.5568, 0.7882, 0.7872], ["N", 0.5044, 0.5982, 0.9657], ["Y", 0.1816, 0.5507, 0.8761], ["O", 0.346, 0.6692, 0.6181], ["O", 0.6426, 0.8853, 0.9239], ["O", 0.8079, 0.0342, 0.8636], ["Tb", 0.8383, 0.2613, 0.8711], ["Y", 0.7166, 0.9648, 0.8176], ["O", 0.5751, 0.7092, 0.6837], ["Y", 0.9113, 0.0836, 0.7601], ["N", 0.4804, 0.9648, 0.9631], ["Y", 0.7409, 0.1453, 0.7027], ["O", 0.9666, 0.4781, 0.7888], ["O", 0.674, 0.8373, 0.6164], ["O", 0.5587, 0.0136, 0.6746], ["N", 0.9552, 0.8219, 0.9104], ["O", 0.8295, 0.6479, 0.9649], ["Tb", 0.5783, 0.5513, 0.8649], ["O", 0.2419, 0.6669, 0.6801], ["Y", 0.4911, 0.7827, 0.744], ["Y", 0.4364, 0.7585, 0.9435], ["O", 0.573, 0.4075, 0.6701], ["O", 0.1547, 0.6333, 0.8355], ["O", 0.0067, 0.0284, 0.6165]]}, "structure_after_r2scan": {"lattice_angstrom": [[9.228, 5.328, 0.0], [-9.228, 5.328, 0.0], [0.0, 0.0, 47.128]], "sites_fractional": [["Si", 0.9882, 0.4923, 0.5819], ["Si", 0.1709, 0.8355, 0.5854], ["Si", 0.0034, 0.0077, 0.5822], ["Si", 0.168, 0.3357, 0.5821], ["Si", 0.3414, 0.667, 0.5824], ["Si", 0.3365, 0.166, 0.5836], ["Si", 0.5127, 0.5053, 0.5812], ["Si", 0.6719, 0.8365, 0.5822], ["Si", 0.4983, 0.9941, 0.5827], ["Si", 0.6641, 0.3308, 0.5727], ["Si", 0.8377, 0.6775, 0.5809], ["Si", 0.8334, 0.1658, 0.5821], ["C", 0.1656, 0.6627, 0.571], ["C", 0.3348, 0.9991, 0.5691], ["C", 0.1709, 0.1707, 0.5688], ["C", 0.3392, 0.5003, 0.5693], ["C", 0.5027, 0.8328, 0.5681], ["C", 0.4993, 0.3332, 0.5672], ["C", 0.6713, 0.6715, 0.5674], ["C", 0.8355, 0.0023, 0.568], ["C", 0.6657, 0.164, 0.5684], ["C", 0.8304, 0.5028, 0.5676], ["C", 0.0064, 0.8394, 0.5691], ["C", 0.9995, 0.3335, 0.5685], ["Si", 0.1669, 0.666, 0.5294], ["Si", 0.3324, 0.9989, 0.529], ["Si", 0.1672, 0.1669, 0.5287], ["Si", 0.3346, 0.5003, 0.5287], ["Si", 0.5, 0.8327, 0.5284], ["Si", 0.4987, 0.3329, 0.5271], ["Si", 0.6674, 0.6683, 0.5279], ["Si", 0.8341, 0.0003, 0.5284], ["Si", 0.6659, 0.1649, 0.5274], ["Si", 0.8332, 0.5012, 0.527], ["Si", 0.0018, 0.8355, 0.5288], ["Si", 0.0006, 0.3331, 0.5284], ["C", 0.1667, 0.5, 0.5148], ["C", 0.3333, 0.8333, 0.5148], ["C", 0.1667, 1.0, 0.5148], ["C", 0.3333, 0.3333, 0.5148], ["C", 0.5, 0.6667, 0.5148], ["C", 0.5, 0.1667, 0.5148], ["C", 0.6667, 0.5, 0.5148], ["C", 0.8333, 0.8333, 0.5148], ["C", 0.6667, 1.0, 0.5148], ["C", 0.8333, 0.3333, 0.5148], ["C", 0.0, 0.6667, 0.5148], ["C", 0.0, 0.1667, 0.5148], ["Si", 0.1667, 0.5, 0.4746], ["Si", 0.3333, 0.8333, 0.4746], ["Si", 0.1667, 1.0, 0.4746], ["Si", 0.3333, 0.3333, 0.4746], ["Si", 0.5, 0.6667, 0.4746], ["Si", 0.5, 0.1667, 0.4746], ["Si", 0.6667, 0.5, 0.4746], ["Si", 0.8333, 0.8333, 0.4746], ["Si", 0.6667, 1.0, 0.4746], ["Si", 0.8333, 0.3333, 0.4746], ["Si", 0.0, 0.6667, 0.4746], ["Si", 0.0, 0.1667, 0.4746], ["C", 0.1667, 0.6667, 0.4612], ["C", 0.3333, 0.0, 0.4612], ["C", 0.1667, 0.1667, 0.4612], ["C", 0.3333, 0.5, 0.4612], ["C", 0.5, 0.8333, 0.4612], ["C", 0.5, 0.3333, 0.4612], ["C", 0.6667, 0.6667, 0.4612], ["C", 0.8333, 0.0, 0.4612], ["C", 0.6667, 0.1667, 0.4612], ["C", 0.8333, 0.5, 0.4612], ["C", 0.0, 0.8333, 0.4612], ["C", 0.0, 0.3333, 0.4612], ["Si", 0.1667, 0.6667, 0.4212], ["Si", 0.3333, 0.0, 0.4212], ["Si", 0.1667, 0.1667, 0.4212], ["Si", 0.3333, 0.5, 0.4212], ["Si", 0.5, 0.8333, 0.4212], ["Si", 0.5, 0.3333, 0.4212], ["Si", 0.6667, 0.6667, 0.4212], ["Si", 0.8333, 0.0, 0.4212], ["Si", 0.6667, 0.1667, 0.4212], ["Si", 0.8333, 0.5, 0.4212], ["Si", 0.0, 0.8333, 0.4212], ["Si", 0.0, 0.3333, 0.4212], ["C", 1.0, 0.5, 0.408], ["C", 0.1667, 0.8333, 0.408], ["C", 0.0, 0.0, 0.408], ["C", 0.1667, 0.3333, 0.408], ["C", 0.3333, 0.6667, 0.408], ["C", 0.3333, 0.1667, 0.408], ["C", 0.5, 0.5, 0.408], ["C", 0.6667, 0.8333, 0.408], ["C", 0.5, 1.0, 0.408], ["C", 0.6667, 0.3333, 0.408], ["C", 0.8333, 0.6667, 0.408], ["C", 0.8333, 0.1667, 0.408], ["Si", 1.0, 0.5, 0.3678], ["Si", 0.1667, 0.8333, 0.3678], ["Si", 0.0, 0.0, 0.3678], ["Si", 0.1667, 0.3333, 0.3678], ["Si", 0.3333, 0.6667, 0.3678], ["Si", 0.3333, 0.1667, 0.3678], ["Si", 0.5, 0.5, 0.3678], ["Si", 0.6667, 0.8333, 0.3678], ["Si", 0.5, 1.0, 0.3678], ["Si", 0.6667, 0.3333, 0.3678], ["Si", 0.8333, 0.6667, 0.3678], ["Si", 0.8333, 0.1667, 0.3678], ["C", 0.1667, 0.6667, 0.3544], ["C", 0.3333, 0.0, 0.3544], ["C", 0.1667, 0.1667, 0.3544], ["C", 0.3333, 0.5, 0.3544], ["C", 0.5, 0.8333, 0.3544], ["C", 0.5, 0.3333, 0.3544], ["C", 0.6667, 0.6667, 0.3544], ["C", 0.8333, 0.0, 0.3544], ["C", 0.6667, 0.1667, 0.3544], ["C", 0.8333, 0.5, 0.3544], ["C", 0.0, 0.8333, 0.3544], ["C", 0.0, 0.3333, 0.3544], ["H", 0.1667, 0.6667, 0.3317], ["H", 0.3333, 0.0, 0.3317], ["H", 0.1667, 0.1667, 0.3317], ["H", 0.3333, 0.5, 0.3317], ["H", 0.5, 0.8333, 0.3317], ["H", 0.5, 0.3333, 0.3317], ["H", 0.6667, 0.6667, 0.3317], ["H", 0.8333, 0.0, 0.3317], ["H", 0.6667, 0.1667, 0.3317], ["H", 0.8333, 0.5, 0.3317], ["H", 0.0, 0.8333, 0.3317], ["H", 0.0, 0.3333, 0.3317], ["Si", 0.003, 0.4961, 0.9987], ["Si", 0.1628, 0.8294, 0.9963], ["Si", 0.9903, 0.9956, 0.9969], ["Si", 0.1707, 0.3345, 0.0015], ["Si", 0.3488, 0.6602, 0.0031], ["Si", 0.3293, 0.1657, 0.9979], ["Si", 0.4965, 0.5202, 0.0021], ["Si", 0.656, 0.8254, 0.0046], ["Si", 0.4921, 0.9945, 0.9985], ["Si", 0.6638, 0.3338, 0.9969], ["Si", 0.8332, 0.6622, 0.9995], ["Si", 0.8277, 0.1651, 0.9991], ["C", 0.1722, 0.6658, 0.0106], ["C", 0.3279, 0.9984, 0.0117], ["C", 0.1622, 0.1625, 0.0122], ["C", 0.3277, 0.4932, 0.0178], ["C", 0.498, 0.8352, 0.0157], ["C", 0.4978, 0.3402, 0.0101], ["C", 0.6721, 0.6678, 0.0149], ["C", 0.8264, 0.9976, 0.0125], ["C", 0.6613, 0.1659, 0.012], ["C", 0.8342, 0.4967, 0.012], ["C", 0.9983, 0.831, 0.0118], ["C", 0.9987, 0.3293, 0.0127], ["Si", 0.1683, 0.667, 0.0525], ["Si", 0.3315, 0.9996, 0.0523], ["Si", 0.1656, 0.1649, 0.0526], ["Si", 0.3319, 0.4983, 0.0558], ["Si", 0.4998, 0.8347, 0.0548], ["Si", 0.4993, 0.335, 0.0522], ["Si", 0.6685, 0.6668, 0.0546], ["Si", 0.832, 0.9995, 0.0533], ["Si", 0.6656, 0.1669, 0.0525], ["Si", 0.8336, 0.4989, 0.0525], ["Si", 0.0005, 0.8333, 0.0523], ["Si", 0.9994, 0.3325, 0.053], ["C", 0.1667, 0.5, 0.0667], ["C", 0.3333, 0.8333, 0.0667], ["C", 0.1667, 1.0, 0.0667], ["C", 0.3333, 0.3333, 0.0667], ["C", 0.5, 0.6667, 0.0667], ["C", 0.5, 0.1667, 0.0667], ["C", 0.6667, 0.5, 0.0667], ["C", 0.8333, 0.8333, 0.0667], ["C", 0.6667, 1.0, 0.0667], ["C", 0.8333, 0.3333, 0.0667], ["C", 0.0, 0.6667, 0.0667], ["C", 0.0, 0.1667, 0.0667], ["Si", 0.1667, 0.5, 0.1069], ["Si", 0.3333, 0.8333, 0.1069], ["Si", 0.1667, 1.0, 0.1069], ["Si", 0.3333, 0.3333, 0.1069], ["Si", 0.5, 0.6667, 0.1069], ["Si", 0.5, 0.1667, 0.1069], ["Si", 0.6667, 0.5, 0.1069], ["Si", 0.8333, 0.8333, 0.1069], ["Si", 0.6667, 1.0, 0.1069], ["Si", 0.8333, 0.3333, 0.1069], ["Si", 0.0, 0.6667, 0.1069], ["Si", 0.0, 0.1667, 0.1069], ["C", 0.1667, 0.6667, 0.1202], ["C", 0.3333, 0.0, 0.1202], ["C", 0.1667, 0.1667, 0.1202], ["C", 0.3333, 0.5, 0.1202], ["C", 0.5, 0.8333, 0.1202], ["C", 0.5, 0.3333, 0.1202], ["C", 0.6667, 0.6667, 0.1202], ["C", 0.8333, 0.0, 0.1202], ["C", 0.6667, 0.1667, 0.1202], ["C", 0.8333, 0.5, 0.1202], ["C", 0.0, 0.8333, 0.1202], ["C", 0.0, 0.3333, 0.1202], ["Si", 0.1667, 0.6667, 0.1603], ["Si", 0.3333, 0.0, 0.1603], ["Si", 0.1667, 0.1667, 0.1603], ["Si", 0.3333, 0.5, 0.1603], ["Si", 0.5, 0.8333, 0.1603], ["Si", 0.5, 0.3333, 0.1603], ["Si", 0.6667, 0.6667, 0.1603], ["Si", 0.8333, 0.0, 0.1603], ["Si", 0.6667, 0.1667, 0.1603], ["Si", 0.8333, 0.5, 0.1603], ["Si", 0.0, 0.8333, 0.1603], ["Si", 0.0, 0.3333, 0.1603], ["C", 1.0, 0.5, 0.1735], ["C", 0.1667, 0.8333, 0.1735], ["C", 0.0, 0.0, 0.1735], ["C", 0.1667, 0.3333, 0.1735], ["C", 0.3333, 0.6667, 0.1735], ["C", 0.3333, 0.1667, 0.1735], ["C", 0.5, 0.5, 0.1735], ["C", 0.6667, 0.8333, 0.1735], ["C", 0.5, 1.0, 0.1735], ["C", 0.6667, 0.3333, 0.1735], ["C", 0.8333, 0.6667, 0.1735], ["C", 0.8333, 0.1667, 0.1735], ["Si", 1.0, 0.5, 0.2137], ["Si", 0.1667, 0.8333, 0.2137], ["Si", 0.0, 0.0, 0.2137], ["Si", 0.1667, 0.3333, 0.2137], ["Si", 0.3333, 0.6667, 0.2137], ["Si", 0.3333, 0.1667, 0.2137], ["Si", 0.5, 0.5, 0.2137], ["Si", 0.6667, 0.8333, 0.2137], ["Si", 0.5, 1.0, 0.2137], ["Si", 0.6667, 0.3333, 0.2137], ["Si", 0.8333, 0.6667, 0.2137], ["Si", 0.8333, 0.1667, 0.2137], ["C", 0.1667, 0.6667, 0.2271], ["C", 0.3333, 0.0, 0.2271], ["C", 0.1667, 0.1667, 0.2271], ["C", 0.3333, 0.5, 0.2271], ["C", 0.5, 0.8333, 0.2271], ["C", 0.5, 0.3333, 0.2271], ["C", 0.6667, 0.6667, 0.2271], ["C", 0.8333, 0.0, 0.2271], ["C", 0.6667, 0.1667, 0.2271], ["C", 0.8333, 0.5, 0.2271], ["C", 0.0, 0.8333, 0.2271], ["C", 0.0, 0.3333, 0.2271], ["H", 0.1667, 0.6667, 0.2498], ["H", 0.3333, 0.0, 0.2498], ["H", 0.1667, 0.1667, 0.2498], ["H", 0.3333, 0.5, 0.2498], ["H", 0.5, 0.8333, 0.2498], ["H", 0.5, 0.3333, 0.2498], ["H", 0.6667, 0.6667, 0.2498], ["H", 0.8333, 0.0, 0.2498], ["H", 0.6667, 0.1667, 0.2498], ["H", 0.8333, 0.5, 0.2498], ["H", 0.0, 0.8333, 0.2498], ["H", 0.0, 0.3333, 0.2498], ["Tb", 0.4226, 0.0949, 0.7456], ["Y", 0.1499, 0.6221, 0.637], ["O", 0.2536, 0.5102, 0.7882], ["N", 0.176, 0.833, 0.622], ["O", 0.0211, 0.7481, 0.7924], ["Tb", 0.3347, 0.3521, 0.7707], ["O", 0.608, 0.1133, 0.8906], ["O", 0.1417, 0.8141, 0.961], ["O", 0.7202, 0.5008, 0.7952], ["Y", 0.3604, 0.3555, 0.6415], ["O", 0.595, 0.7396, 0.8499], ["O", 0.0213, 0.5647, 0.7295], ["N", 0.689, 0.5871, 0.7301], ["Y", 0.1309, 0.0049, 0.9348], ["Y", 0.7391, 0.495, 0.6406], ["O", 0.8456, 0.6854, 0.6155], ["O", 0.8758, 0.6479, 0.6741], ["O", 0.8042, 0.6426, 0.8548], ["O", 0.7343, 0.3078, 0.8354], ["Y", 0.0407, 0.3271, 0.8069], ["N", 0.9655, 0.419, 0.9044], ["O", 0.2009, 0.3102, 0.6774], ["N", 0.3573, 0.1811, 0.6191], ["Y", 0.1241, 0.9886, 0.801], ["O", 0.1159, 0.0146, 0.8461], ["O", 0.8283, 0.1727, 0.964], ["O", 0.0127, 0.491, 0.9641], ["O", 0.9468, 0.4795, 0.6162], ["Y", 0.7265, 0.2932, 0.7817], ["Tb", 0.9006, 0.8679, 0.866], ["Y", 0.4809, 0.469, 0.7058], ["Y", 0.7641, 0.7888, 0.937], ["O", 0.4426, 0.2883, 0.8612], ["Y", 0.0265, 0.2989, 0.9381], ["O", 0.9745, 0.9135, 0.7353], ["Y", 0.8997, 0.5598, 0.8258], ["O", 0.3359, 0.5135, 0.7322], ["O", 0.1661, 0.3437, 0.6173], ["Tb", 0.7801, 0.6961, 0.7743], ["N", 0.8136, 0.1456, 0.792], ["Tb", 0.2174, 0.2414, 0.8654], ["N", 0.6642, 0.2384, 0.7338], ["Tb", 0.3879, 0.3773, 0.9392], ["O", 0.1242, 0.1913, 0.7847], ["O", 0.3376, 0.7223, 0.8983], ["Tb", 0.3888, 0.6663, 0.8226], ["O", 0.9208, 0.9942, 0.6747], ["Tb", 0.9593, 0.6145, 0.9333], ["N", 0.1947, 0.9651, 0.6808], ["Y", 0.7855, 0.7954, 0.7035], ["Y", 0.1344, 0.6456, 0.7723], ["O", 0.8265, 0.1679, 0.616], ["N", 0.3209, 0.8349, 0.7445], ["O", 0.9946, 0.2093, 0.725], ["N", 0.9627, 0.9882, 0.9615], ["Tb", 0.6397, 0.1412, 0.9379], ["Y", 0.5361, 0.8166, 0.6485], ["Y", 0.1688, 0.7787, 0.7069], ["Y", 0.4947, 0.1509, 0.8364], ["O", 0.5011, 0.9805, 0.6168], ["O", 0.8821, 0.9092, 0.7983], ["Tb", 0.7963, 0.4647, 0.7123], ["Y", 0.9778, 0.188, 0.6462], ["O", 0.5654, 0.5591, 0.914], ["O", 0.0464, 0.3016, 0.8524], ["Y", 0.1163, 0.4265, 0.7063], ["O", 0.3353, 0.2403, 0.7311], ["O", 0.7037, 0.9228, 0.7294], ["O", 0.2079, 0.3704, 0.9674], ["Y", 0.5568, 0.8895, 0.8787], ["O", 0.3385, 0.4866, 0.8539], ["N", 0.4008, 0.156, 0.7911], ["O", 0.6564, 0.3268, 0.9622], ["N", 0.1932, 0.2482, 0.9126], ["O", 0.9036, 0.3206, 0.68], ["O", 0.3248, 0.1688, 0.9629], ["Y", 0.3785, 0.0296, 0.6483], ["O", 0.5426, 0.5028, 0.6154], ["Y", 0.0067, 0.8652, 0.6462], ["O", 0.4914, 0.9268, 0.8344], ["Y", 0.1247, 0.1023, 0.7052], ["O", 0.5667, 0.7457, 0.7857], ["N", 0.4777, 0.6416, 0.9749], ["Y", 0.1685, 0.5275, 0.8755], ["O", 0.3522, 0.6651, 0.6177], ["O", 0.6322, 0.8867, 0.9229], ["O", 0.7952, 0.0136, 0.8626], ["Tb", 0.8269, 0.2394, 0.8702], ["Y", 0.707, 0.943, 0.8167], ["O", 0.5632, 0.6858, 0.6835], ["Y", 0.9001, 0.0563, 0.7594], ["N", 0.4783, 0.9664, 0.9633], ["Y", 0.7357, 0.1208, 0.7038], ["O", 0.9509, 0.4515, 0.7885], ["O", 0.6781, 0.8348, 0.6163], ["O", 0.5512, 0.9951, 0.6751], ["N", 0.9463, 0.8178, 0.9102], ["O", 0.8137, 0.6473, 0.9648], ["Tb", 0.568, 0.5313, 0.868], ["O", 0.2157, 0.6425, 0.6799], ["Y", 0.4802, 0.7522, 0.7429], ["Y", 0.4216, 0.7662, 0.9413], ["O", 0.5561, 0.3847, 0.67], ["O", 0.1438, 0.6061, 0.8346], ["O", 0.0064, 0.0245, 0.6168]]}, "definitions": "The barrier for holes is the channel's valence edge less the insulator's, and that for electrons is the insulator's conduction edge less the channel's. By our own rule, the glass's valence edge passes over one filled level for every 20 anions, which in oxides usually puts it 0.2 to 0.7 eV under the highest, and with nitrogen can put it further. Its conduction edge passes over up to as many empty levels that are spread over fewer than ten atoms.", "run_times": ["r²SCAN and HSE06 on the channel's crystal in our DFT code (8 atoms): 8 s on 16 vCPUs (Intel Xeon).", "melt, quench and vibrations of the glass with PET-MAD, 6 runs (97 atoms): 1,461 to 2,241 s each on 4 vCPUs (AMD EPYC).", "r²SCAN relaxation of the glass in our DFT code, 6 runs (97 atoms): 212 to 545 s each on 16 vCPUs (Intel Xeon).", "levels of the glass in our DFT code, once with HSE06 and twice with dielectric-dependent PBE0, 6 runs (97 atoms): 328 to 853 s each on 16 vCPUs (Intel Xeon).", "melt and quench of the insulator on the channel with PET-MAD, 10 runs (273 atoms): 645 to 2,312 s each on 16 vCPUs (AMD EPYC, Intel Xeon).", "r²SCAN relaxation of the stack in our DFT code, 10 runs (369 atoms): 229 to 642 s each on 16 vCPUs (Intel Xeon)."]}